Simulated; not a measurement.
{"material": "amorphous Y₀.₉Hf₀.₁O₁.₅₅ on InAs", "family": "amorphous insulators on silicon, germanium and other cubic channels", "design": {"channel": "InAs", "host": "Y", "guest": "Hf", "share": 0.1, "nitrogen": 0}, "what": "one periodic stack of amorphous Y₀.₉Hf₀.₁O₁.₅₅ and InAs(001), with two interfaces", "formula": "Hf6In48Y52As40O102", "method": "A stack is periodic, with two abrupt interfaces on InAs(001), and has no native oxide, interlayer, hydrogen or fixed charge. Both of the channel's faces end in In. The insulator has just enough extra anions to take the electrons of the faces' cut bonds. The insulator was melted and quenched between the faces by the learned potential PET-MAD, with every mass set to 25 u, under restraints that keep the channel whole, its back bonds free of anions, the anions apart and the film unpolarised. Then r²SCAN relaxed it for up to about eight steps at one k-point, with the channel's inner planes held, and lined up the two sides by the potentials at their atoms. The insulator's edges are medians over 6 cells of the glass alone, which PET-MAD quenched and r²SCAN relaxed. They are from PBE0 with 1/ε∞ of exact exchange, in one snapshot of PET-MAD's zero-point and 300 K vibrations. The channel's edges are HSE06's at r²SCAN's lattice, with the valence edge raised as spin–orbit coupling raises r²SCAN's. The code is our DFT code, but for the channel's lattice and spin–orbit shift and the glass's ε∞, which are VASP's.", "check_against_measurements": {"summary": "This method failed its check, against internal photoemission from one group on 12 channels and photoemission from seven groups on silicon. Between channels, a change in the insulator's conduction edge over the channel's valence edge was 0.68 eV off (root mean square), where 0.5 was allowed and predicting no change gives 0.70. A change of insulator was 0.69 eV off for electrons, against 0.64, and 0.87 for holes, against 0.92. Without silica, both were about twice as far off as predicting no change. Against internal photoemission, the conduction edges of insulators other than silica lay 0.5 eV too low on silicon, on average, and 0.5 eV too high on germanium. Barriers for holes were 0.7 eV too high on average, and Al₂O₃'s and HfO₂'s on silicon 0.9 to 2.3 eV too high. Nine of the alloy channels weren't compared, SiGe among them. The channel's gap, which the barrier for electrons subtracts, is unchecked, as are the density, the permittivity and the bonds.", "properties": {}}, "caveats": ["The potential feels no long-range field, and it sets where the ions near the interface end up, and so the interface's dipole. Melting eight pairs again in r²SCAN moved their mean barriers by up to 0.7 eV, and the standard errors leave that out.", "A stack has a gap if r²SCAN gives it over 0.3 eV at its one k-point. The others are averaged in, and the mean is unsound if they are the majority.", "By our own rule, a cell is partly crystallised if its cations' strongest Bragg peak is over half a perfect crystal's. Glassy ones have 0.15 to 0.4 of it, and some lie between.", "The hybrid's gaps of these glasses can miss those of real films by about 2 eV either way. Silica's is 9.9 eV against a measured 8.9 (Afanas'ev and Stesmans, 2000)."], "this_stack": {"electron_barrier_ev": 3.428, "hole_barrier_ev": 2.081, "r2scan_gap_at_one_k_point_ev": 1.133}, "mean_of_all_stacks": {"electron_barrier_ev": 3.227, "hole_barrier_ev": 2.283, "percent_with_a_gap": 100.0}, "partly_crystallised": false, "strongest_bragg_peak_of_the_cations": 0.228, "mean_atom_of_the_channel_faces": {"bonds_to_insulator_anions": 2.188, "bonds_to_insulator_cations": 0.125, "bonds_along_the_face": 0.0, "share_with_under_four_bonds": 0.062}, "largest_force_left_ev_angstrom": 0.038, "quench_ps": 13.8, "structure_from_learned_potential": {"lattice_angstrom": [[12.219, 0.0, 0.0], [0.0, 12.219, 0.0], [0.0, 0.0, 33.265]], "sites_fractional": [["In", 0.9859, 0.0142, 0.4502], ["In", 0.2819, 0.3004, 0.4619], ["In", 0.0664, 0.5358, 0.4832], ["In", 0.2594, 0.7621, 0.4595], ["In", 0.4865, 0.0145, 0.474], ["In", 0.707, 0.2401, 0.4666], ["In", 0.5005, 0.5091, 0.4619], ["In", 0.7239, 0.7296, 0.4476], ["As", 0.1332, 0.4028, 0.4185], ["As", 0.3792, 0.1367, 0.4192], ["As", 0.1287, 0.8876, 0.4144], ["As", 0.3799, 0.634, 0.4131], ["As", 0.6204, 0.3782, 0.4148], ["As", 0.8597, 0.15, 0.4147], ["As", 0.6164, 0.8935, 0.4151], ["As", 0.884, 0.6149, 0.4166], ["In", 0.0108, 0.2668, 0.3703], ["In", 0.2591, 0.0125, 0.3683], ["In", 0.9986, 0.7483, 0.3686], ["In", 0.2562, 0.5059, 0.367], ["In", 0.5, 0.2498, 0.3677], ["In", 0.7509, 0.0024, 0.3669], ["In", 0.5055, 0.7569, 0.3669], ["In", 0.7547, 0.5017, 0.3678], ["As", 0.125, 0.125, 0.3214], ["As", 0.375, 0.375, 0.3214], ["As", 0.125, 0.625, 0.3214], ["As", 0.375, 0.875, 0.3214], ["As", 0.625, 0.125, 0.3214], ["As", 0.875, 0.375, 0.3214], ["As", 0.625, 0.625, 0.3214], ["As", 0.875, 0.875, 0.3214], ["In", 0.0, 0.0, 0.2755], ["In", 0.25, 0.25, 0.2755], ["In", 0.0, 0.5, 0.2755], ["In", 0.25, 0.75, 0.2755], ["In", 0.5, 0.0, 0.2755], ["In", 0.75, 0.25, 0.2755], ["In", 0.5, 0.5, 0.2755], ["In", 0.75, 0.75, 0.2755], ["As", 0.125, 0.375, 0.2296], ["As", 0.375, 0.125, 0.2296], ["As", 0.125, 0.875, 0.2296], ["As", 0.375, 0.625, 0.2296], ["As", 0.625, 0.375, 0.2296], ["As", 0.875, 0.125, 0.2296], ["As", 0.625, 0.875, 0.2296], ["As", 0.875, 0.625, 0.2296], ["In", 0.0, 0.25, 0.1837], ["In", 0.25, 0.0, 0.1837], ["In", 0.0, 0.75, 0.1837], ["In", 0.25, 0.5, 0.1837], ["In", 0.5, 0.25, 0.1837], ["In", 0.75, 0.0, 0.1837], ["In", 0.5, 0.75, 0.1837], ["In", 0.75, 0.5, 0.1837], ["As", 0.125, 0.125, 0.1377], ["As", 0.375, 0.375, 0.1377], ["As", 0.125, 0.625, 0.1377], ["As", 0.375, 0.875, 0.1377], ["As", 0.625, 0.125, 0.1377], ["As", 0.875, 0.375, 0.1377], ["As", 0.625, 0.625, 0.1377], ["As", 0.875, 0.875, 0.1377], ["In", 0.9991, 0.0017, 0.0894], ["In", 0.2514, 0.2449, 0.0914], ["In", 0.9928, 0.5112, 0.0933], ["In", 0.2387, 0.7566, 0.0892], ["In", 0.4901, 0.0118, 0.0905], ["In", 0.7522, 0.244, 0.0908], ["In", 0.4923, 0.5063, 0.0932], ["In", 0.7415, 0.7598, 0.0919], ["As", 0.1224, 0.3801, 0.0513], ["As", 0.3607, 0.124, 0.0365], ["As", 0.0996, 0.8666, 0.0391], ["As", 0.3694, 0.6264, 0.0444], ["As", 0.6055, 0.364, 0.0505], ["As", 0.8815, 0.1317, 0.0398], ["As", 0.6184, 0.8926, 0.0439], ["As", 0.8698, 0.6386, 0.0466], ["In", 0.9808, 0.303, 0.0007], ["In", 0.2338, 0.979, 0.9922], ["In", 0.9501, 0.7512, 0.9826], ["In", 0.2516, 0.4795, 0.0019], ["In", 0.479, 0.2724, 0.995], ["In", 0.7572, 0.9999, 0.9954], ["In", 0.4694, 0.7848, 0.0034], ["In", 0.7402, 0.4937, 0.0151], ["O", 0.0374, 0.893, 0.7331], ["Y", 0.3215, 0.0331, 0.8817], ["O", 0.4091, 0.3132, 0.8305], ["O", 0.9587, 0.4685, 0.8854], ["O", 0.204, 0.0206, 0.618], ["Y", 0.3285, 0.3578, 0.5578], ["O", 0.5833, 0.1782, 0.6412], ["Y", 0.7831, 0.2015, 0.6552], ["Y", 0.9451, 0.6093, 0.589], ["Y", 0.4298, 0.8661, 0.5524], ["O", 0.6301, 0.9439, 0.7239], ["O", 0.0265, 0.2405, 0.8558], ["Y", 0.9135, 0.0604, 0.5759], ["O", 0.9576, 0.2573, 0.6607], ["O", 0.2869, 0.6045, 0.7968], ["O", 0.0659, 0.0828, 0.6958], ["Y", 0.1528, 0.9875, 0.7744], ["O", 0.2502, 0.2115, 0.8881], ["Y", 0.9128, 0.8226, 0.7941], ["Hf", 0.921, 0.0043, 0.7058], ["Y", 0.6652, 0.6932, 0.5452], ["Hf", 0.2894, 0.3166, 0.7071], ["O", 0.2999, 0.6232, 0.6676], ["Y", 0.2083, 0.9595, 0.6835], ["O", 0.1233, 0.6315, 0.8702], ["O", 0.7323, 0.0744, 0.9403], ["O", 0.0846, 0.7181, 0.5722], ["O", 0.6715, 0.8449, 0.8932], ["Y", 0.5463, 0.3634, 0.6446], ["O", 0.5853, 0.329, 0.5785], ["Y", 0.4577, 0.896, 0.7319], ["Hf", 0.1399, 0.863, 0.5971], ["O", 0.6641, 0.5293, 0.9599], ["O", 0.6499, 0.7671, 0.6584], ["Y", 0.6984, 0.0341, 0.7732], ["O", 0.8535, 0.2333, 0.7912], ["O", 0.9165, 0.9859, 0.5057], ["O", 0.3574, 0.194, 0.5839], ["O", 0.7887, 0.7108, 0.5957], ["O", 0.2114, 0.4253, 0.836], ["O", 0.8567, 0.8612, 0.6839], ["Y", 0.4141, 0.3016, 0.8945], ["Y", 0.7058, 0.3152, 0.7538], ["O", 0.7429, 0.5967, 0.8813], ["Y", 0.5266, 0.5366, 0.7232], ["O", 0.5119, 0.6941, 0.8398], ["Y", 0.4149, 0.0912, 0.6369], ["Y", 0.1008, 0.5591, 0.8016], ["Y", 0.6132, 0.5332, 0.8398], ["O", 0.7852, 0.2051, 0.5862], ["O", 0.9752, 0.0402, 0.8927], ["O", 0.8753, 0.7201, 0.7426], ["Y", 0.9567, 0.4329, 0.6579], ["O", 0.1699, 0.4833, 0.5312], ["O", 0.5044, 0.4915, 0.7889], ["O", 0.4621, 0.7193, 0.7203], ["O", 0.625, 0.115, 0.4988], ["O", 0.3895, 0.9429, 0.6745], ["O", 0.7545, 0.0543, 0.8486], ["O", 0.3258, 0.5245, 0.5899], ["Y", 0.7147, 0.5998, 0.6482], ["Y", 0.1865, 0.245, 0.8218], ["Y", 0.8888, 0.3641, 0.8343], ["O", 0.5375, 0.2429, 0.9386], ["O", 0.7613, 0.3197, 0.8833], ["O", 0.0646, 0.7908, 0.9381], ["Y", 0.2309, 0.0906, 0.55], ["Y", 0.1211, 0.1978, 0.6406], ["O", 0.3372, 0.4744, 0.7343], ["Y", 0.8124, 0.9499, 0.9], ["O", 0.5393, 0.5523, 0.6543], ["O", 0.1034, 0.6382, 0.74], ["O", 0.2146, 0.2523, 0.5176], ["Y", 0.7291, 0.9561, 0.506], ["O", 0.8914, 0.6047, 0.6625], ["O", 0.7354, 0.5282, 0.5573], ["O", 0.0566, 0.1698, 0.5763], ["O", 0.003, 0.4157, 0.7836], ["O", 0.4772, 0.1275, 0.8711], ["Y", 0.2418, 0.6471, 0.55], ["O", 0.1172, 0.8294, 0.6566], ["Y", 0.4849, 0.541, 0.9407], ["Y", 0.7052, 0.7112, 0.9342], ["O", 0.8465, 0.3899, 0.9836], ["Y", 0.8153, 0.5008, 0.497], ["O", 0.3589, 0.0077, 0.5144], ["O", 0.3279, 0.8426, 0.9754], ["O", 0.9646, 0.4033, 0.4968], ["O", 0.2736, 0.8748, 0.7432], ["O", 0.8629, 0.044, 0.6432], ["O", 0.9529, 0.8857, 0.5879], ["O", 0.875, 0.6374, 0.9434], ["Y", 0.4532, 0.709, 0.6421], ["O", 0.4969, 0.0027, 0.5902], ["O", 0.7357, 0.3984, 0.6375], ["O", 0.7886, 0.7875, 0.5045], ["O", 0.9232, 0.4236, 0.589], ["O", 0.1658, 0.5584, 0.9574], ["O", 0.131, 0.933, 0.5416], ["O", 0.8591, 0.3942, 0.7185], ["Y", 0.4488, 0.1513, 0.8042], ["Y", 0.6606, 0.1742, 0.8941], ["Y", 0.9863, 0.8057, 0.5233], ["O", 0.5683, 0.8822, 0.5092], ["Y", 0.6079, 0.1354, 0.5738], ["O", 0.1814, 0.3492, 0.6035], ["O", 0.1438, 0.3618, 0.6887], ["O", 0.0862, 0.5464, 0.6329], ["Y", 0.803, 0.4549, 0.9241], ["O", 0.583, 0.3679, 0.7103], ["O", 0.1234, 0.6966, 0.4892], ["Y", 0.8519, 0.5474, 0.7556], ["O", 0.6953, 0.5992, 0.7213], ["O", 0.7266, 0.8357, 0.7919], ["Y", 0.1302, 0.4664, 0.9011], ["O", 0.8188, 0.8581, 0.9647], ["O", 0.0754, 0.1528, 0.7804], ["O", 0.3005, 0.282, 0.7675], ["O", 0.3653, 0.3771, 0.6586], ["O", 0.071, 0.3175, 0.9478], ["Hf", 0.2373, 0.489, 0.6381], ["O", 0.9383, 0.6342, 0.8123], ["O", 0.5354, 0.709, 0.9548], ["O", 0.5098, 0.9707, 0.7969], ["O", 0.9146, 0.8255, 0.8668], ["O", 0.2829, 0.1647, 0.6829], ["O", 0.3438, 0.6152, 0.9077], ["Y", 0.0578, 0.3436, 0.5505], ["O", 0.398, 0.4015, 0.494], ["O", 0.3782, 0.4008, 0.9665], ["O", 0.7372, 0.9886, 0.569], ["O", 0.5268, 0.7302, 0.5822], ["Y", 0.3356, 0.6939, 0.8511], ["O", 0.7527, 0.3376, 0.5138], ["Y", 0.9726, 0.2613, 0.738], ["O", 0.0525, 0.9365, 0.8209], ["Y", 0.935, 0.6521, 0.8784], ["Hf", 0.7456, 0.3691, 0.5758], ["O", 0.8181, 0.1464, 0.7174], ["O", 0.192, 0.0245, 0.932], ["O", 0.2919, 0.7935, 0.593], ["Y", 0.9349, 0.0964, 0.8243], ["O", 0.934, 0.6198, 0.5224], ["O", 0.8757, 0.9943, 0.7683], ["Y", 0.0797, 0.8952, 0.8849], ["Y", 0.5997, 0.846, 0.835], ["Hf", 0.3521, 0.4384, 0.7942], ["O", 0.2663, 0.8482, 0.8789], ["O", 0.5175, 0.4537, 0.8867], ["Y", 0.7791, 0.8738, 0.6235], ["Y", 0.2778, 0.6683, 0.7306], ["O", 0.3488, 0.7407, 0.5105], ["O", 0.6407, 0.6032, 0.4831], ["Y", 0.0022, 0.7354, 0.6956], ["O", 0.7469, 0.4513, 0.7988], ["Y", 0.2288, 0.7212, 0.9393], ["Y", 0.086, 0.1722, 0.9134], ["O", 0.2752, 0.0737, 0.8206], ["O", 0.6058, 0.1876, 0.7794], ["Y", 0.7155, 0.785, 0.721]]}, "structure_after_r2scan": {"lattice_angstrom": [[12.219, 0.0, 0.0], [0.0, 12.219, 0.0], [0.0, 0.0, 33.265]], "sites_fractional": [["In", 0.9925, 0.009, 0.4532], ["In", 0.2837, 0.2928, 0.4613], ["In", 0.0694, 0.525, 0.4847], ["In", 0.2617, 0.7564, 0.4602], ["In", 0.4928, 0.9999, 0.4735], ["In", 0.7103, 0.226, 0.4664], ["In", 0.5025, 0.5015, 0.462], ["In", 0.7228, 0.7211, 0.4492], ["As", 0.134, 0.3965, 0.4185], ["As", 0.3827, 0.1299, 0.4194], ["As", 0.1317, 0.8828, 0.415], ["As", 0.3815, 0.6279, 0.413], ["As", 0.6238, 0.3706, 0.4152], ["As", 0.8653, 0.1415, 0.415], ["As", 0.6186, 0.8855, 0.4146], ["As", 0.8836, 0.6105, 0.4163], ["In", 0.0106, 0.2644, 0.3708], ["In", 0.2583, 0.0113, 0.3691], ["In", 0.9974, 0.747, 0.3696], ["In", 0.255, 0.5033, 0.3675], ["In", 0.4988, 0.2483, 0.3683], ["In", 0.751, 0.0004, 0.3677], ["In", 0.5035, 0.7537, 0.3672], ["In", 0.7527, 0.4995, 0.3684], ["As", 0.125, 0.125, 0.3214], ["As", 0.375, 0.375, 0.3214], ["As", 0.125, 0.625, 0.3214], ["As", 0.375, 0.875, 0.3214], ["As", 0.625, 0.125, 0.3214], ["As", 0.875, 0.375, 0.3214], ["As", 0.625, 0.625, 0.3214], ["As", 0.875, 0.875, 0.3214], ["In", 0.0, 0.0, 0.2755], ["In", 0.25, 0.25, 0.2755], ["In", 0.0, 0.5, 0.2755], ["In", 0.25, 0.75, 0.2755], ["In", 0.5, 0.0, 0.2755], ["In", 0.75, 0.25, 0.2755], ["In", 0.5, 0.5, 0.2755], ["In", 0.75, 0.75, 0.2755], ["As", 0.125, 0.375, 0.2296], ["As", 0.375, 0.125, 0.2296], ["As", 0.125, 0.875, 0.2296], ["As", 0.375, 0.625, 0.2296], ["As", 0.625, 0.375, 0.2296], ["As", 0.875, 0.125, 0.2296], ["As", 0.625, 0.875, 0.2296], ["As", 0.875, 0.625, 0.2296], ["In", 0.0, 0.25, 0.1837], ["In", 0.25, 0.0, 0.1837], ["In", 0.0, 0.75, 0.1837], ["In", 0.25, 0.5, 0.1837], ["In", 0.5, 0.25, 0.1837], ["In", 0.75, 0.0, 0.1837], ["In", 0.5, 0.75, 0.1837], ["In", 0.75, 0.5, 0.1837], ["As", 0.125, 0.125, 0.1377], ["As", 0.375, 0.375, 0.1377], ["As", 0.125, 0.625, 0.1377], ["As", 0.375, 0.875, 0.1377], ["As", 0.625, 0.125, 0.1377], ["As", 0.875, 0.375, 0.1377], ["As", 0.625, 0.625, 0.1377], ["As", 0.875, 0.875, 0.1377], ["In", 0.0037, 0.9965, 0.089], ["In", 0.2567, 0.2392, 0.0912], ["In", 0.9974, 0.5064, 0.093], ["In", 0.2426, 0.7522, 0.0888], ["In", 0.4943, 0.0068, 0.0897], ["In", 0.7571, 0.2391, 0.0905], ["In", 0.4972, 0.5013, 0.0927], ["In", 0.7458, 0.7549, 0.0913], ["As", 0.1278, 0.374, 0.0517], ["As", 0.3641, 0.1155, 0.0358], ["As", 0.1018, 0.8565, 0.0391], ["As", 0.371, 0.6179, 0.0444], ["As", 0.6098, 0.357, 0.0502], ["As", 0.8861, 0.1239, 0.0394], ["As", 0.6228, 0.8849, 0.0432], ["As", 0.8736, 0.6307, 0.0462], ["In", 0.9923, 0.2913, 0.0002], ["In", 0.2404, 0.9626, 0.9921], ["In", 0.9586, 0.7348, 0.9816], ["In", 0.2604, 0.4649, 0.0013], ["In", 0.4885, 0.2592, 0.9946], ["In", 0.7665, 0.9847, 0.9947], ["In", 0.4781, 0.7697, 0.0029], ["In", 0.7494, 0.4809, 0.0142], ["O", 0.0598, 0.8823, 0.7293], ["Y", 0.3344, 0.0111, 0.883], ["O", 0.4167, 0.2879, 0.8303], ["O", 0.9716, 0.4486, 0.8858], ["O", 0.2118, 0.0028, 0.6179], ["Y", 0.3344, 0.3396, 0.5574], ["O", 0.5853, 0.1578, 0.6408], ["Y", 0.7951, 0.187, 0.6552], ["Y", 0.9601, 0.593, 0.5907], ["Y", 0.4375, 0.8475, 0.5515], ["O", 0.6428, 0.921, 0.7244], ["O", 0.0402, 0.2196, 0.8557], ["Y", 0.9204, 0.045, 0.5773], ["O", 0.9657, 0.2388, 0.6537], ["O", 0.3008, 0.5823, 0.7969], ["O", 0.0709, 0.0709, 0.6929], ["Y", 0.1702, 0.9618, 0.7766], ["O", 0.2619, 0.1886, 0.8887], ["Y", 0.9201, 0.7984, 0.7964], ["Hf", 0.9316, 0.9864, 0.7052], ["Y", 0.6762, 0.6746, 0.5471], ["Hf", 0.2925, 0.2976, 0.7075], ["O", 0.3188, 0.61, 0.6673], ["Y", 0.2116, 0.9393, 0.6843], ["O", 0.1376, 0.6117, 0.8698], ["O", 0.7457, 0.0582, 0.9395], ["O", 0.0925, 0.703, 0.5708], ["O", 0.68, 0.8275, 0.8932], ["Y", 0.5537, 0.3421, 0.6451], ["O", 0.5915, 0.3086, 0.5784], ["Y", 0.4695, 0.8759, 0.732], ["Hf", 0.1479, 0.8479, 0.596], ["O", 0.6746, 0.5114, 0.9587], ["O", 0.6623, 0.743, 0.6592], ["Y", 0.7099, 0.0094, 0.7745], ["O", 0.8706, 0.2125, 0.7912], ["O", 0.9184, 0.9738, 0.5067], ["O", 0.3581, 0.1767, 0.5836], ["O", 0.8003, 0.687, 0.5969], ["O", 0.2245, 0.4044, 0.8371], ["O", 0.8698, 0.8399, 0.6845], ["Y", 0.4243, 0.2803, 0.8942], ["Y", 0.7243, 0.2899, 0.7535], ["O", 0.7545, 0.5773, 0.8809], ["Y", 0.5421, 0.5131, 0.724], ["O", 0.5232, 0.6686, 0.8405], ["Y", 0.417, 0.0702, 0.6363], ["Y", 0.1143, 0.5397, 0.8019], ["Y", 0.6267, 0.5086, 0.8396], ["O", 0.7922, 0.1867, 0.5859], ["O", 0.9871, 0.0197, 0.8915], ["O", 0.8903, 0.7002, 0.7434], ["Y", 0.9798, 0.4126, 0.6584], ["O", 0.1739, 0.4694, 0.5315], ["O", 0.5172, 0.4665, 0.7891], ["O", 0.4797, 0.6993, 0.7211], ["O", 0.6296, 0.1003, 0.4984], ["O", 0.3964, 0.9234, 0.6754], ["O", 0.7671, 0.0357, 0.8483], ["O", 0.3392, 0.5091, 0.5875], ["Y", 0.7311, 0.5735, 0.6501], ["Y", 0.2016, 0.2225, 0.8224], ["Y", 0.9036, 0.3437, 0.8341], ["O", 0.549, 0.2263, 0.9388], ["O", 0.7719, 0.3022, 0.8822], ["O", 0.0746, 0.7689, 0.9374], ["Y", 0.2365, 0.0738, 0.5483], ["Y", 0.132, 0.1787, 0.6389], ["O", 0.3496, 0.4542, 0.7341], ["Y", 0.8228, 0.9318, 0.8994], ["O", 0.5532, 0.5308, 0.6553], ["O", 0.1189, 0.6199, 0.7404], ["O", 0.221, 0.238, 0.5166], ["Y", 0.7329, 0.9426, 0.5085], ["O", 0.9076, 0.5826, 0.6638], ["O", 0.735, 0.5071, 0.5561], ["O", 0.066, 0.1519, 0.5743], ["O", 0.017, 0.3969, 0.7836], ["O", 0.4898, 0.1073, 0.8718], ["Y", 0.2498, 0.6322, 0.5491], ["O", 0.1264, 0.8096, 0.6549], ["Y", 0.4959, 0.5215, 0.9403], ["Y", 0.7153, 0.6929, 0.9335], ["O", 0.8568, 0.3767, 0.9836], ["Y", 0.8199, 0.4841, 0.4974], ["O", 0.361, 0.9863, 0.5115], ["O", 0.3371, 0.8296, 0.9747], ["O", 0.9708, 0.3891, 0.4962], ["O", 0.2875, 0.8488, 0.7444], ["O", 0.8688, 0.0239, 0.6439], ["O", 0.958, 0.8681, 0.5877], ["O", 0.8842, 0.6192, 0.9434], ["Y", 0.4775, 0.6924, 0.6444], ["O", 0.4978, 0.9866, 0.5881], ["O", 0.7404, 0.3777, 0.6369], ["O", 0.7932, 0.7741, 0.5048], ["O", 0.9314, 0.4108, 0.589], ["O", 0.1745, 0.5418, 0.9568], ["O", 0.1332, 0.919, 0.5404], ["O", 0.8763, 0.3714, 0.7173], ["Y", 0.4641, 0.1272, 0.8051], ["Y", 0.6724, 0.1567, 0.8938], ["Y", 0.989, 0.7909, 0.5238], ["O", 0.5738, 0.8667, 0.5074], ["Y", 0.6133, 0.1183, 0.5753], ["O", 0.1877, 0.3364, 0.604], ["O", 0.1405, 0.3312, 0.6939], ["O", 0.1038, 0.5325, 0.6338], ["Y", 0.8138, 0.4368, 0.9232], ["O", 0.6, 0.3457, 0.71], ["O", 0.1266, 0.6863, 0.4883], ["Y", 0.8688, 0.5246, 0.7552], ["O", 0.7109, 0.5764, 0.7214], ["O", 0.7363, 0.8118, 0.7927], ["Y", 0.1439, 0.4466, 0.901], ["O", 0.8276, 0.8425, 0.9642], ["O", 0.091, 0.1268, 0.7806], ["O", 0.308, 0.2632, 0.7671], ["O", 0.3695, 0.3619, 0.659], ["O", 0.0835, 0.2995, 0.9476], ["Hf", 0.2574, 0.4792, 0.6366], ["O", 0.9516, 0.6132, 0.8131], ["O", 0.5458, 0.6909, 0.9554], ["O", 0.5232, 0.9481, 0.7973], ["O", 0.9234, 0.8044, 0.8676], ["O", 0.2917, 0.1479, 0.6824], ["O", 0.3551, 0.5963, 0.9089], ["Y", 0.0635, 0.328, 0.551], ["O", 0.401, 0.3907, 0.4929], ["O", 0.3868, 0.3855, 0.9665], ["O", 0.7421, 0.9696, 0.5711], ["O", 0.5374, 0.7168, 0.5826], ["Y", 0.3461, 0.6711, 0.8517], ["O", 0.7607, 0.3192, 0.5135], ["Y", 0.9929, 0.2405, 0.7373], ["O", 0.0639, 0.9086, 0.8207], ["Y", 0.9495, 0.6318, 0.8793], ["Hf", 0.7512, 0.3506, 0.5758], ["O", 0.8337, 0.1307, 0.7172], ["O", 0.2005, 0.003, 0.9314], ["O", 0.2968, 0.7797, 0.5893], ["Y", 0.9489, 0.0752, 0.8233], ["O", 0.9375, 0.6041, 0.5231], ["O", 0.8873, 0.9695, 0.7677], ["Y", 0.0906, 0.875, 0.8848], ["Y", 0.6085, 0.8211, 0.8354], ["Hf", 0.3639, 0.4167, 0.794], ["O", 0.2785, 0.8266, 0.8792], ["O", 0.5271, 0.4326, 0.8861], ["Y", 0.7912, 0.8532, 0.6243], ["Y", 0.2942, 0.6488, 0.7311], ["O", 0.3572, 0.7214, 0.5087], ["O", 0.6449, 0.5916, 0.4828], ["Y", 0.0167, 0.7164, 0.696], ["O", 0.7624, 0.4288, 0.7978], ["Y", 0.2407, 0.7039, 0.9396], ["Y", 0.0965, 0.1524, 0.9134], ["O", 0.2902, 0.0506, 0.8215], ["O", 0.6203, 0.1646, 0.7798], ["Y", 0.729, 0.7629, 0.7217]]}, "definitions": "The barrier for holes is the channel's valence edge less the insulator's, and that for electrons is the insulator's conduction edge less the channel's. By our own rule, the glass's valence edge passes over one filled level for every 20 anions, which in oxides usually puts it 0.2 to 0.7 eV under the highest, and with nitrogen can put it further. Its conduction edge passes over up to as many empty levels that are spread over fewer than ten atoms.", "run_times": ["r²SCAN and HSE06 on the channel's crystal in our DFT code (8 atoms): 52 s on 16 vCPUs (AMD EPYC).", "melt, quench and vibrations of the glass with PET-MAD, 6 runs (102 atoms): 1,525 to 1,653 s each on 4 vCPUs (AMD EPYC).", "r²SCAN relaxation of the glass in our DFT code, 6 runs (102 atoms): 103 to 610 s each on 16 vCPUs (AMD EPYC, Intel Xeon).", "levels of the glass in our DFT code, once with HSE06 and twice with dielectric-dependent PBE0, 6 runs (102 atoms): 237 to 523 s each on 16 vCPUs (AMD EPYC).", "melt and quench of the insulator on the channel with PET-MAD, 10 runs (248 atoms): 1,187 to 2,760 s each on 16 vCPUs (AMD EPYC).", "r²SCAN relaxation of the stack in our DFT code, 10 runs (248 atoms): 306 to 734 s each on 16 vCPUs (AMD EPYC, Intel Xeon)."]}